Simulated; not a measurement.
{"formula": "Hf2Se", "space_group": "P6_3/mmc", "property": "band gap", "method": {"name": "HSE06, without phonons or spin–orbit coupling", "program": "dft", "known_error": "In our tests HSE06 closed several narrow gaps, of up to 0.3 eV, and an optical one of 0.75 eV. A zero can also be false where the real crystal has a lower symmetry."}, "notes": ["The calculation keeps the crystal's symmetry, so it could miss a gap that needs orbitals or charges to order, or atoms to pair."], "values": {"band_gap_eV": 0.0}, "structure": {"cell": {"a": 3.444, "c": 12.197}, "sites": [["Hf", "4f", "1/3", "2/3", 0.094], ["Se", "2b", 0, 0, 0.25]], "relaxed_in": "r²SCAN", "starting_structure": "a calculated one from the Materials Project"}, "ground_state": {"method": "r²SCAN", "program": "dft", "energy_above_hull_meV_per_atom": 0, "band_gap_eV": 0.0, "band_gap_with_spin_orbit_eV": 0.0, "magnetic_order": "none"}, "run_times": {"this_property": ["HSE06 single point with band energies (6 atoms, 192 k-points, bands at 7 k-points): 2.4 min on 16 vCPUs (AMD EPYC)."]}}